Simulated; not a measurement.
{"series": "Capture at the levels of Ru_i in zinc-blende GaAs", "what_changes": "the charge", "about": "These values are gathered from the members' own records, and the series may have further members that aren't given here. A pair of members is compared in the methods that have both. The methods disagree on it if two put it in opposite orders, each by more than any stated margin, and it's otherwise too close to tell if one is within that margin. Signs are counted likewise. A percentage is null where the mean size is within the margin. Agreement between methods doesn't show that they're right.", "quantities": [{"quantity": "the level above the valence band, in eV", "methods_and_checks": ["DFT, in supercells of 120 to 224 sites, with the screened hybrid HSE06, r²SCAN with 1/ε∞ of exact exchange (DD-r²SCAN), the middle-range hybrid HISS and plain r²SCAN. Each has its own band edges and its own curves, along the line between the two charges' minima. A small v is a vacancy. HSE06's levels passed their lab check, missing 55 measured ones, mostly in Si, Ge and GaN, by 0.13 eV on average (10% of the gap), while HISS's and r²SCAN's failed it. HSE06's differences within a host missed by 0.14 eV, nearly their own mean size, its only three in oxides were about 0.4 eV too shallow, and no gate oxide or silicon nitride was checked."], "members": [{"member": "(+2/+1)", "HSE06": 0.24, "DD-r²SCAN": 0.22, "HISS": 0.24, "r²SCAN": 0.11}, {"member": "(+1/0)", "HSE06": 0.59, "DD-r²SCAN": 0.51, "r²SCAN": 0.37}]}, {"quantity": "the mean of the two charges' relaxation energies, in eV", "methods_and_checks": ["DFT, in supercells of 120 to 224 sites, with the screened hybrid HSE06, r²SCAN with 1/ε∞ of exact exchange (DD-r²SCAN), the middle-range hybrid HISS and plain r²SCAN. Each has its own band edges and its own curves, along the line between the two charges' minima. A small v is a vacancy. These missed their lab check: 20 in HSE06, mostly in GaN, were too large by 0.17 eV on average (53% of their mean), as an offset and not a factor, though changes within a host were good to 28%."], "members": [{"member": "(+2/+1)"}, {"member": "(+1/0)"}]}, {"quantity": "the classical barrier to capturing an electron, in eV, where the level is in the gap and the curves give one under 2.5", "methods_and_checks": ["DFT, in supercells of 120 to 224 sites, with the screened hybrid HSE06, r²SCAN with 1/ε∞ of exact exchange (DD-r²SCAN), the middle-range hybrid HISS and plain r²SCAN. Each has its own band edges and its own curves, along the line between the two charges' minima. A small v is a vacancy. These missed their lab check: half of 16 in HSE06 were 0.12 to 2.3 eV where the measured activation energy is under 0.09, so a high one doesn't show that the real capture is slow."], "members": [{"member": "(+2/+1)", "note": "HSE06's, DD-r²SCAN's and r²SCAN's rest on an extended curve."}, {"member": "(+1/0)"}]}, {"quantity": "the classical barrier to capturing a hole, in eV, where the level is in the gap and the curves give one under 2.5", "methods_and_checks": ["DFT, in supercells of 120 to 224 sites, with the screened hybrid HSE06, r²SCAN with 1/ε∞ of exact exchange (DD-r²SCAN), the middle-range hybrid HISS and plain r²SCAN. Each has its own band edges and its own curves, along the line between the two charges' minima. A small v is a vacancy. These missed their lab check: half of 16 in HSE06 were 0.12 to 2.3 eV where the measured activation energy is under 0.09, so a high one doesn't show that the real capture is slow."], "members": [{"member": "(+2/+1)", "HSE06": 0.0, "DD-r²SCAN": 0.0, "HISS": 0.0, "r²SCAN": 0.0}, {"member": "(+1/0)", "note": "HSE06's, DD-r²SCAN's, HISS's and r²SCAN's rest on an extended curve.", "r²SCAN": 0.08}]}]}